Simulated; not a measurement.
{"material": "amorphous Ta₀.₈Ge₀.₂O₂.₄ on 4H-SiC", "family": "amorphous insulators on GaN and silicon carbide", "design": {"channel": "4H-SiC", "host": "Ta", "guest": "Ge", "share": 0.2, "nitrogen": 0}, "what": "one periodic stack of amorphous Ta₀.₈Ge₀.₂O₂.₄ and 4H-SiC(0001), with two interfaces", "formula": "Ta24C120Ge6H24O84Si120", "method": "Quenched from the melt with the learned potential PET-MAD, and partly relaxed in r²SCAN with the channel's inner planes held. The barriers use this stack's line-up, HSE06 edges for the channel, and dielectric-dependent PBE0 edges for the vibrating glass. The channel is two mirrored halves, whose backs are capped with hydrogen and face each other across a gap.", "check_against_measurements": {"summary": "Barriers for holes were compared with 18 photoemission values from three groups, mostly of simple oxides on GaN. A change of insulator within one group's values was 0.63 eV off, against 1.03 eV for predicting no change, but among the metal oxides alone it was hardly better than predicting no change. Barriers for electrons failed the same check (1.6 eV off, no better than no change), and oxynitrides, the interface's own dipole and the other properties are unchecked.", "properties": {"barrier for holes": {"bar": "missed, with an error in a change of 0.63 eV, where 0.5 was allowed and predicting no change gives 1.03", "least_change_taken_as_resolved": "0.65 eV"}}, "failed": {"barrier for electrons": "an error in a change of 1.63 eV, against a bar of 0.50 and 1.60 for predicting no change"}}, "known_limit": "Against 12 measured cases on GaN and SiC, ten of this method's conduction edges were within about 0.8 eV, as often high as low. MgO's was about 3 eV too low, and that of an oxide of Al and Ti 1.5 eV too high. So a change in the barrier for electrons between insulators was no better than predicting none.", "caveats": ["By our own rule, a cell is partly crystallised if its cations' strongest Bragg peak is over half a perfect crystal's. Glassy ones have 0.15 to 0.4 of it, and some lie between.", "The hybrid's gaps of these glasses can miss those of real films by about 2 eV either way. Silica's is 9.9 eV against a measured 8.9 (Afanas'ev and Stesmans, 2000), and MgO's barriers on GaN are 2.3 eV for holes and 0.1 for electrons, against a measured 1.2 and 2.8 (Supardan and colleagues, 2019)."], "quench_ps": 13.8, "partly_crystallised": false, "strongest_bragg_peak_of_the_cations": 0.334, "barriers_ev": {"electrons": 0.189, "holes": 2.464}, "r2scan_gap_at_one_k_point_ev": 2.326, "largest_force_left_ev_angstrom": 0.46, "structure_from_learned_potential": {"lattice_angstrom": [[9.228, 5.328, 0.0], [-9.228, 5.328, 0.0], [0.0, 0.0, 46.602]], "sites_fractional": [["Si", 0.9999, 0.5071, 0.589], ["Si", 0.1659, 0.8323, 0.5871], ["Si", 0.0046, 0.0004, 0.5882], ["Si", 0.1622, 0.3309, 0.5887], ["Si", 0.333, 0.6641, 0.588], ["Si", 0.3356, 0.1662, 0.5872], ["Si", 0.4966, 0.5007, 0.5897], ["Si", 0.6655, 0.837, 0.5894], ["Si", 0.4973, 0.9961, 0.587], ["Si", 0.6702, 0.3304, 0.5895], ["Si", 0.8313, 0.6654, 0.5882], ["Si", 0.8306, 0.1677, 0.5883], ["C", 0.1678, 0.6673, 0.5745], ["C", 0.3319, 0.9983, 0.574], ["C", 0.1685, 0.1683, 0.5744], ["C", 0.3301, 0.4962, 0.5747], ["C", 0.4994, 0.8312, 0.574], ["C", 0.5033, 0.3355, 0.5763], ["C", 0.665, 0.6682, 0.5762], ["C", 0.8355, 0.0013, 0.5758], ["C", 0.664, 0.1642, 0.574], ["C", 0.8319, 0.4996, 0.5747], ["C", 0.9986, 0.8316, 0.5741], ["C", 0.9984, 0.3369, 0.5757], ["Si", 0.1667, 0.6666, 0.5341], ["Si", 0.3329, 0.9994, 0.5337], ["Si", 0.167, 0.1673, 0.5341], ["Si", 0.3326, 0.4989, 0.5343], ["Si", 0.5001, 0.8328, 0.534], ["Si", 0.501, 0.3342, 0.5348], ["Si", 0.6662, 0.6671, 0.5348], ["Si", 0.8335, 1.0, 0.5347], ["Si", 0.6663, 0.1665, 0.534], ["Si", 0.833, 0.4996, 0.5343], ["Si", 0.9995, 0.8329, 0.534], ["Si", 0.9998, 0.3344, 0.5346], ["C", 0.1667, 0.5, 0.5206], ["C", 0.3333, 0.8333, 0.5206], ["C", 0.1667, 1.0, 0.5206], ["C", 0.3333, 0.3333, 0.5206], ["C", 0.5, 0.6667, 0.5206], ["C", 0.5, 0.1667, 0.5206], ["C", 0.6667, 0.5, 0.5206], ["C", 0.8333, 0.8333, 0.5206], ["C", 0.6667, 1.0, 0.5206], ["C", 0.8333, 0.3333, 0.5206], ["C", 0.0, 0.6667, 0.5206], ["C", 0.0, 0.1667, 0.5206], ["Si", 0.1667, 0.5, 0.48], ["Si", 0.3333, 0.8333, 0.48], ["Si", 0.1667, 1.0, 0.48], ["Si", 0.3333, 0.3333, 0.48], ["Si", 0.5, 0.6667, 0.48], ["Si", 0.5, 0.1667, 0.48], ["Si", 0.6667, 0.5, 0.48], ["Si", 0.8333, 0.8333, 0.48], ["Si", 0.6667, 1.0, 0.48], ["Si", 0.8333, 0.3333, 0.48], ["Si", 0.0, 0.6667, 0.48], ["Si", 0.0, 0.1667, 0.48], ["C", 0.1667, 0.6667, 0.4665], ["C", 0.3333, 0.0, 0.4665], ["C", 0.1667, 0.1667, 0.4665], ["C", 0.3333, 0.5, 0.4665], ["C", 0.5, 0.8333, 0.4665], ["C", 0.5, 0.3333, 0.4665], ["C", 0.6667, 0.6667, 0.4665], ["C", 0.8333, 0.0, 0.4665], ["C", 0.6667, 0.1667, 0.4665], ["C", 0.8333, 0.5, 0.4665], ["C", 0.0, 0.8333, 0.4665], ["C", 0.0, 0.3333, 0.4665], ["Si", 0.1667, 0.6667, 0.426], ["Si", 0.3333, 0.0, 0.426], ["Si", 0.1667, 0.1667, 0.426], ["Si", 0.3333, 0.5, 0.426], ["Si", 0.5, 0.8333, 0.426], ["Si", 0.5, 0.3333, 0.426], ["Si", 0.6667, 0.6667, 0.426], ["Si", 0.8333, 0.0, 0.426], ["Si", 0.6667, 0.1667, 0.426], ["Si", 0.8333, 0.5, 0.426], ["Si", 0.0, 0.8333, 0.426], ["Si", 0.0, 0.3333, 0.426], ["C", 1.0, 0.5, 0.4126], ["C", 0.1667, 0.8333, 0.4126], ["C", 0.0, 0.0, 0.4126], ["C", 0.1667, 0.3333, 0.4126], ["C", 0.3333, 0.6667, 0.4126], ["C", 0.3333, 0.1667, 0.4126], ["C", 0.5, 0.5, 0.4126], ["C", 0.6667, 0.8333, 0.4126], ["C", 0.5, 1.0, 0.4126], ["C", 0.6667, 0.3333, 0.4126], ["C", 0.8333, 0.6667, 0.4126], ["C", 0.8333, 0.1667, 0.4126], ["Si", 1.0, 0.5, 0.3719], ["Si", 0.1667, 0.8333, 0.3719], ["Si", 0.0, 0.0, 0.3719], ["Si", 0.1667, 0.3333, 0.3719], ["Si", 0.3333, 0.6667, 0.3719], ["Si", 0.3333, 0.1667, 0.3719], ["Si", 0.5, 0.5, 0.3719], ["Si", 0.6667, 0.8333, 0.3719], ["Si", 0.5, 1.0, 0.3719], ["Si", 0.6667, 0.3333, 0.3719], ["Si", 0.8333, 0.6667, 0.3719], ["Si", 0.8333, 0.1667, 0.3719], ["C", 0.1667, 0.6667, 0.3584], ["C", 0.3333, 0.0, 0.3584], ["C", 0.1667, 0.1667, 0.3584], ["C", 0.3333, 0.5, 0.3584], ["C", 0.5, 0.8333, 0.3584], ["C", 0.5, 0.3333, 0.3584], ["C", 0.6667, 0.6667, 0.3584], ["C", 0.8333, 0.0, 0.3584], ["C", 0.6667, 0.1667, 0.3584], ["C", 0.8333, 0.5, 0.3584], ["C", 0.0, 0.8333, 0.3584], ["C", 0.0, 0.3333, 0.3584], ["H", 0.1667, 0.6667, 0.3354], ["H", 0.3333, 0.0, 0.3354], ["H", 0.1667, 0.1667, 0.3354], ["H", 0.3333, 0.5, 0.3354], ["H", 0.5, 0.8333, 0.3354], ["H", 0.5, 0.3333, 0.3354], ["H", 0.6667, 0.6667, 0.3354], ["H", 0.8333, 0.0, 0.3354], ["H", 0.6667, 0.1667, 0.3354], ["H", 0.8333, 0.5, 0.3354], ["H", 0.0, 0.8333, 0.3354], ["H", 0.0, 0.3333, 0.3354], ["Si", 0.9989, 0.5039, 0.0008], ["Si", 0.1707, 0.8378, 0.998], ["Si", 0.9992, 0.0029, 0.0], ["Si", 0.1631, 0.3344, 0.0006], ["Si", 0.3337, 0.6622, 0.9973], ["Si", 0.3351, 0.1734, 0.0004], ["Si", 0.5079, 0.509, 0.0022], ["Si", 0.6693, 0.8386, 0.0019], ["Si", 0.4958, 0.0013, 0.9965], ["Si", 0.6644, 0.3378, 0.9991], ["Si", 0.8341, 0.6713, 0.0009], ["Si", 0.8356, 0.1706, 0.0001], ["C", 0.1697, 0.6696, 0.0121], ["C", 0.3345, 0.0043, 0.0125], ["C", 0.1662, 0.1687, 0.0136], ["C", 0.3339, 0.5, 0.0131], ["C", 0.4972, 0.8348, 0.0116], ["C", 0.5012, 0.3379, 0.0144], ["C", 0.6706, 0.6736, 0.0156], ["C", 0.835, 0.0047, 0.0144], ["C", 0.6646, 0.1679, 0.0111], ["C", 0.8319, 0.5024, 0.0135], ["C", 0.0037, 0.8372, 0.0126], ["C", 0.9991, 0.3376, 0.0144], ["Si", 0.1678, 0.6675, 0.0533], ["Si", 0.3337, 0.0006, 0.0533], ["Si", 0.1666, 0.1669, 0.054], ["Si", 0.3331, 0.5001, 0.0538], ["Si", 0.4987, 0.8336, 0.0531], ["Si", 0.5002, 0.3339, 0.0543], ["Si", 0.6675, 0.6678, 0.055], ["Si", 0.8338, 0.0009, 0.0544], ["Si", 0.6657, 0.1664, 0.0529], ["Si", 0.8327, 0.5, 0.0539], ["Si", 0.0011, 0.8343, 0.0536], ["Si", 0.9997, 0.3341, 0.0543], ["C", 0.1667, 0.5, 0.0674], ["C", 0.3333, 0.8333, 0.0674], ["C", 0.1667, 1.0, 0.0674], ["C", 0.3333, 0.3333, 0.0674], ["C", 0.5, 0.6667, 0.0674], ["C", 0.5, 0.1667, 0.0674], ["C", 0.6667, 0.5, 0.0674], ["C", 0.8333, 0.8333, 0.0674], ["C", 0.6667, 1.0, 0.0674], ["C", 0.8333, 0.3333, 0.0674], ["C", 0.0, 0.6667, 0.0674], ["C", 0.0, 0.1667, 0.0674], ["Si", 0.1667, 0.5, 0.1081], ["Si", 0.3333, 0.8333, 0.1081], ["Si", 0.1667, 1.0, 0.1081], ["Si", 0.3333, 0.3333, 0.1081], ["Si", 0.5, 0.6667, 0.1081], ["Si", 0.5, 0.1667, 0.1081], ["Si", 0.6667, 0.5, 0.1081], ["Si", 0.8333, 0.8333, 0.1081], ["Si", 0.6667, 1.0, 0.1081], ["Si", 0.8333, 0.3333, 0.1081], ["Si", 0.0, 0.6667, 0.1081], ["Si", 0.0, 0.1667, 0.1081], ["C", 0.1667, 0.6667, 0.1216], ["C", 0.3333, 0.0, 0.1216], ["C", 0.1667, 0.1667, 0.1216], ["C", 0.3333, 0.5, 0.1216], ["C", 0.5, 0.8333, 0.1216], ["C", 0.5, 0.3333, 0.1216], ["C", 0.6667, 0.6667, 0.1216], ["C", 0.8333, 0.0, 0.1216], ["C", 0.6667, 0.1667, 0.1216], ["C", 0.8333, 0.5, 0.1216], ["C", 0.0, 0.8333, 0.1216], ["C", 0.0, 0.3333, 0.1216], ["Si", 0.1667, 0.6667, 0.1621], ["Si", 0.3333, 0.0, 0.1621], ["Si", 0.1667, 0.1667, 0.1621], ["Si", 0.3333, 0.5, 0.1621], ["Si", 0.5, 0.8333, 0.1621], ["Si", 0.5, 0.3333, 0.1621], ["Si", 0.6667, 0.6667, 0.1621], ["Si", 0.8333, 0.0, 0.1621], ["Si", 0.6667, 0.1667, 0.1621], ["Si", 0.8333, 0.5, 0.1621], ["Si", 0.0, 0.8333, 0.1621], ["Si", 0.0, 0.3333, 0.1621], ["C", 1.0, 0.5, 0.1755], ["C", 0.1667, 0.8333, 0.1755], ["C", 0.0, 0.0, 0.1755], ["C", 0.1667, 0.3333, 0.1755], ["C", 0.3333, 0.6667, 0.1755], ["C", 0.3333, 0.1667, 0.1755], ["C", 0.5, 0.5, 0.1755], ["C", 0.6667, 0.8333, 0.1755], ["C", 0.5, 1.0, 0.1755], ["C", 0.6667, 0.3333, 0.1755], ["C", 0.8333, 0.6667, 0.1755], ["C", 0.8333, 0.1667, 0.1755], ["Si", 1.0, 0.5, 0.2161], ["Si", 0.1667, 0.8333, 0.2161], ["Si", 0.0, 0.0, 0.2161], ["Si", 0.1667, 0.3333, 0.2161], ["Si", 0.3333, 0.6667, 0.2161], ["Si", 0.3333, 0.1667, 0.2161], ["Si", 0.5, 0.5, 0.2161], ["Si", 0.6667, 0.8333, 0.2161], ["Si", 0.5, 1.0, 0.2161], ["Si", 0.6667, 0.3333, 0.2161], ["Si", 0.8333, 0.6667, 0.2161], ["Si", 0.8333, 0.1667, 0.2161], ["C", 0.1667, 0.6667, 0.2296], ["C", 0.3333, 0.0, 0.2296], ["C", 0.1667, 0.1667, 0.2296], ["C", 0.3333, 0.5, 0.2296], ["C", 0.5, 0.8333, 0.2296], ["C", 0.5, 0.3333, 0.2296], ["C", 0.6667, 0.6667, 0.2296], ["C", 0.8333, 0.0, 0.2296], ["C", 0.6667, 0.1667, 0.2296], ["C", 0.8333, 0.5, 0.2296], ["C", 0.0, 0.8333, 0.2296], ["C", 0.0, 0.3333, 0.2296], ["H", 0.1667, 0.6667, 0.2526], ["H", 0.3333, 0.0, 0.2526], ["H", 0.1667, 0.1667, 0.2526], ["H", 0.3333, 0.5, 0.2526], ["H", 0.5, 0.8333, 0.2526], ["H", 0.5, 0.3333, 0.2526], ["H", 0.6667, 0.6667, 0.2526], ["H", 0.8333, 0.0, 0.2526], ["H", 0.6667, 0.1667, 0.2526], ["H", 0.8333, 0.5, 0.2526], ["H", 0.0, 0.8333, 0.2526], ["H", 0.0, 0.3333, 0.2526], ["O", 0.8232, 0.0405, 0.7361], ["O", 0.8184, 0.1656, 0.6228], ["Ta", 0.82, 0.9736, 0.7735], ["O", 0.5413, 0.5313, 0.9676], ["O", 0.6858, 0.5051, 0.7248], ["Ta", 0.7541, 0.5691, 0.8795], ["O", 0.1401, 0.3263, 0.9659], ["Ta", 0.9326, 0.0096, 0.7062], ["O", 0.7866, 0.7387, 0.8628], ["O", 0.5439, 0.7074, 0.9185], ["O", 0.4265, 0.0228, 0.8951], ["O", 0.2567, 0.4694, 0.6728], ["O", 0.4334, 0.5606, 0.7334], ["O", 0.6851, 0.3237, 0.6243], ["Ge", 0.008, 0.3193, 0.741], ["O", 0.4744, 0.2555, 0.9087], ["O", 0.6541, 0.845, 0.6249], ["O", 0.4834, 0.5095, 0.6246], ["O", 0.2772, 0.956, 0.6772], ["O", 0.3268, 0.2193, 0.8571], ["Ta", 0.1232, 0.8243, 0.7004], ["O", 0.1279, 0.4771, 0.9134], ["Ta", 0.7015, 0.7126, 0.9409], ["O", 0.7368, 0.8001, 0.8099], ["O", 0.8508, 0.1735, 0.9653], ["O", 0.7802, 0.8221, 0.7058], ["Ge", 0.9998, 0.1703, 0.9476], ["O", 0.1478, 0.7429, 0.7762], ["Ta", 0.0036, 0.2816, 0.8171], ["Ta", 0.9038, 0.8831, 0.8339], ["O", 0.8798, 0.0927, 0.9134], ["Ta", 0.3776, 0.4172, 0.8478], ["O", 0.1306, 0.1751, 0.9213], ["O", 0.9652, 0.2713, 0.8597], ["O", 0.9448, 0.3363, 0.6657], ["Ta", 0.0886, 0.2856, 0.6635], ["O", 0.0563, 0.2436, 0.7129], ["O", 0.0858, 0.9666, 0.7155], ["O", 0.1645, 0.9334, 0.9121], ["O", 0.9254, 0.076, 0.6705], ["O", 0.35, 0.1953, 0.9653], ["Ta", 0.5312, 0.7172, 0.7948], ["Ta", 0.7797, 0.4029, 0.8155], ["O", 0.5885, 0.3175, 0.8189], ["O", 0.567, 0.4363, 0.8655], ["O", 0.2435, 0.7647, 0.7211], ["Ta", 0.815, 0.1793, 0.8849], ["O", 0.4585, 0.0449, 0.8385], ["Ta", 0.8325, 0.4812, 0.7077], ["Ge", 0.583, 0.9386, 0.6464], ["O", 0.4738, 0.9928, 0.961], ["O", 0.7285, 0.3652, 0.6783], ["Ta", 0.3262, 0.9205, 0.9302], ["O", 0.1553, 0.8289, 0.623], ["Ta", 0.4916, 0.3521, 0.9417], ["O", 0.4862, 0.9839, 0.6218], ["O", 0.3043, 0.7534, 0.9168], ["O", 0.0201, 0.0067, 0.8653], ["O", 0.5601, 0.5926, 0.6805], ["Ta", 0.9691, 0.7309, 0.7733], ["Ta", 0.6092, 0.6353, 0.7199], ["Ta", 0.4792, 0.1841, 0.8698], ["O", 0.8558, 0.8288, 0.9164], ["Ta", 0.1889, 0.0278, 0.6483], ["O", 0.4817, 0.791, 0.669], ["O", 0.9978, 0.4447, 0.8087], ["O", 0.8382, 0.5134, 0.849], ["O", 0.3366, 0.6541, 0.6225], ["O", 0.333, 0.6341, 0.9626], ["O", 0.1415, 0.3156, 0.6241], ["O", 0.664, 0.768, 0.7595], ["O", 0.6616, 0.5324, 0.9186], ["O", 0.3848, 0.7184, 0.7733], ["Ge", 0.7643, 0.258, 0.6501], ["O", 0.9937, 0.0141, 0.9648], ["O", 0.472, 0.5421, 0.8144], ["O", 0.6458, 0.3452, 0.9643], ["O", 0.1867, 0.8453, 0.9632], ["O", 0.9637, 0.6848, 0.7327], ["O", 0.7012, 0.0059, 0.8627], ["O", 0.6472, 0.9674, 0.7889], ["O", 0.1968, 0.3433, 0.8259], ["O", 0.6824, 0.2466, 0.872], ["O", 0.3347, 0.1469, 0.6221], ["O", 0.0161, 0.8366, 0.665], ["O", 0.3626, 0.421, 0.9292], ["O", 0.9269, 0.0569, 0.8137], ["Ta", 0.4279, 0.6024, 0.6539], ["Ta", 0.6028, 0.0075, 0.8287], ["O", 0.0015, 0.5339, 0.6241], ["O", 0.9507, 0.8999, 0.7668], ["O", 0.77, 0.2077, 0.8176], ["O", 0.0051, 0.8133, 0.8152], ["O", 0.6592, 0.0907, 0.6685], ["Ta", 0.0338, 0.993, 0.9049], ["Ge", 0.9898, 0.6804, 0.6416], ["Ge", 0.2334, 0.6739, 0.7529], ["O", 0.0356, 0.0063, 0.6225], ["O", 0.9275, 0.6037, 0.9022], ["O", 0.1958, 0.1752, 0.6699], ["O", 0.9907, 0.5115, 0.9656], ["O", 0.8716, 0.3626, 0.7312], ["O", 0.4937, 0.8018, 0.8278], ["Ta", 0.9732, 0.4908, 0.9258], ["O", 0.8289, 0.309, 0.9171], ["O", 0.1452, 0.4878, 0.7518], ["O", 0.828, 0.6803, 0.9662], ["Ta", 0.3429, 0.5808, 0.9223], ["O", 0.8372, 0.6648, 0.6236], ["O", 0.9927, 0.618, 0.6808], ["O", 0.6795, 0.8355, 0.9671], ["O", 0.9671, 0.2162, 0.7739], ["O", 0.8213, 0.5497, 0.7859], ["O", 0.3494, 0.514, 0.8765]]}, "structure_after_r2scan": {"lattice_angstrom": [[9.228, 5.328, 0.0], [-9.228, 5.328, 0.0], [0.0, 0.0, 46.602]], "sites_fractional": [["Si", 0.9991, 0.5055, 0.5887], ["Si", 0.1655, 0.8314, 0.5866], ["Si", 0.0042, 0.9991, 0.5879], ["Si", 0.1606, 0.3286, 0.589], ["Si", 0.3319, 0.6635, 0.5879], ["Si", 0.3351, 0.1659, 0.5869], ["Si", 0.4971, 0.5013, 0.5904], ["Si", 0.666, 0.837, 0.589], ["Si", 0.4966, 0.9956, 0.5868], ["Si", 0.6695, 0.3299, 0.589], ["Si", 0.8312, 0.6647, 0.5881], ["Si", 0.8295, 0.1664, 0.588], ["C", 0.1676, 0.6665, 0.5744], ["C", 0.3317, 0.9982, 0.5739], ["C", 0.1679, 0.1675, 0.5744], ["C", 0.3299, 0.4955, 0.5754], ["C", 0.4986, 0.8303, 0.5741], ["C", 0.5028, 0.336, 0.5766], ["C", 0.6647, 0.6675, 0.5765], ["C", 0.8357, 0.0008, 0.5757], ["C", 0.6633, 0.1634, 0.5738], ["C", 0.8313, 0.4989, 0.5745], ["C", 0.9981, 0.8305, 0.574], ["C", 0.9978, 0.3356, 0.5758], ["Si", 0.1668, 0.6664, 0.534], ["Si", 0.3329, 0.9993, 0.5336], ["Si", 0.1669, 0.1671, 0.534], ["Si", 0.3326, 0.4987, 0.5346], ["Si", 0.4998, 0.8325, 0.534], ["Si", 0.5009, 0.3345, 0.5348], ["Si", 0.666, 0.6667, 0.5348], ["Si", 0.8337, 0.9999, 0.5346], ["Si", 0.6661, 0.1663, 0.5339], ["Si", 0.8329, 0.4995, 0.5342], ["Si", 0.9994, 0.8327, 0.5339], ["Si", 0.9996, 0.3342, 0.5346], ["C", 0.1667, 0.5, 0.5206], ["C", 0.3333, 0.8333, 0.5206], ["C", 0.1667, 1.0, 0.5206], ["C", 0.3333, 0.3333, 0.5206], ["C", 0.5, 0.6667, 0.5206], ["C", 0.5, 0.1667, 0.5206], ["C", 0.6667, 0.5, 0.5206], ["C", 0.8333, 0.8333, 0.5206], ["C", 0.6667, 1.0, 0.5206], ["C", 0.8333, 0.3333, 0.5206], ["C", 0.0, 0.6667, 0.5206], ["C", 0.0, 0.1667, 0.5206], ["Si", 0.1667, 0.5, 0.48], ["Si", 0.3333, 0.8333, 0.48], ["Si", 0.1667, 1.0, 0.48], ["Si", 0.3333, 0.3333, 0.48], ["Si", 0.5, 0.6667, 0.48], ["Si", 0.5, 0.1667, 0.48], ["Si", 0.6667, 0.5, 0.48], ["Si", 0.8333, 0.8333, 0.48], ["Si", 0.6667, 1.0, 0.48], ["Si", 0.8333, 0.3333, 0.48], ["Si", 0.0, 0.6667, 0.48], ["Si", 0.0, 0.1667, 0.48], ["C", 0.1667, 0.6667, 0.4665], ["C", 0.3333, 0.0, 0.4665], ["C", 0.1667, 0.1667, 0.4665], ["C", 0.3333, 0.5, 0.4665], ["C", 0.5, 0.8333, 0.4665], ["C", 0.5, 0.3333, 0.4665], ["C", 0.6667, 0.6667, 0.4665], ["C", 0.8333, 0.0, 0.4665], ["C", 0.6667, 0.1667, 0.4665], ["C", 0.8333, 0.5, 0.4665], ["C", 0.0, 0.8333, 0.4665], ["C", 0.0, 0.3333, 0.4665], ["Si", 0.1667, 0.6667, 0.426], ["Si", 0.3333, 0.0, 0.426], ["Si", 0.1667, 0.1667, 0.426], ["Si", 0.3333, 0.5, 0.426], ["Si", 0.5, 0.8333, 0.426], ["Si", 0.5, 0.3333, 0.426], ["Si", 0.6667, 0.6667, 0.426], ["Si", 0.8333, 0.0, 0.426], ["Si", 0.6667, 0.1667, 0.426], ["Si", 0.8333, 0.5, 0.426], ["Si", 0.0, 0.8333, 0.426], ["Si", 0.0, 0.3333, 0.426], ["C", 1.0, 0.5, 0.4126], ["C", 0.1667, 0.8333, 0.4126], ["C", 0.0, 0.0, 0.4126], ["C", 0.1667, 0.3333, 0.4126], ["C", 0.3333, 0.6667, 0.4126], ["C", 0.3333, 0.1667, 0.4126], ["C", 0.5, 0.5, 0.4126], ["C", 0.6667, 0.8333, 0.4126], ["C", 0.5, 1.0, 0.4126], ["C", 0.6667, 0.3333, 0.4126], ["C", 0.8333, 0.6667, 0.4126], ["C", 0.8333, 0.1667, 0.4126], ["Si", 1.0, 0.5, 0.3719], ["Si", 0.1667, 0.8333, 0.3719], ["Si", 0.0, 0.0, 0.3719], ["Si", 0.1667, 0.3333, 0.3719], ["Si", 0.3333, 0.6667, 0.3719], ["Si", 0.3333, 0.1667, 0.3719], ["Si", 0.5, 0.5, 0.3719], ["Si", 0.6667, 0.8333, 0.3719], ["Si", 0.5, 1.0, 0.3719], ["Si", 0.6667, 0.3333, 0.3719], ["Si", 0.8333, 0.6667, 0.3719], ["Si", 0.8333, 0.1667, 0.3719], ["C", 0.1667, 0.6667, 0.3584], ["C", 0.3333, 0.0, 0.3584], ["C", 0.1667, 0.1667, 0.3584], ["C", 0.3333, 0.5, 0.3584], ["C", 0.5, 0.8333, 0.3584], ["C", 0.5, 0.3333, 0.3584], ["C", 0.6667, 0.6667, 0.3584], ["C", 0.8333, 0.0, 0.3584], ["C", 0.6667, 0.1667, 0.3584], ["C", 0.8333, 0.5, 0.3584], ["C", 0.0, 0.8333, 0.3584], ["C", 0.0, 0.3333, 0.3584], ["H", 0.1667, 0.6667, 0.3354], ["H", 0.3333, 0.0, 0.3354], ["H", 0.1667, 0.1667, 0.3354], ["H", 0.3333, 0.5, 0.3354], ["H", 0.5, 0.8333, 0.3354], ["H", 0.5, 0.3333, 0.3354], ["H", 0.6667, 0.6667, 0.3354], ["H", 0.8333, 0.0, 0.3354], ["H", 0.6667, 0.1667, 0.3354], ["H", 0.8333, 0.5, 0.3354], ["H", 0.0, 0.8333, 0.3354], ["H", 0.0, 0.3333, 0.3354], ["Si", 0.9983, 0.5001, 0.0003], ["Si", 0.1694, 0.8343, 0.9985], ["Si", 0.0008, 0.9994, 0.0008], ["Si", 0.1673, 0.3347, 0.0022], ["Si", 0.3343, 0.6601, 0.9975], ["Si", 0.3341, 0.1708, 0.0004], ["Si", 0.5083, 0.5066, 0.002], ["Si", 0.6699, 0.8362, 0.0013], ["Si", 0.4947, 0.999, 0.996], ["Si", 0.6642, 0.3353, 0.9986], ["Si", 0.8344, 0.6688, 0.0009], ["Si", 0.8373, 0.1681, 0.9997], ["C", 0.1691, 0.6663, 0.0118], ["C", 0.3341, 0.0021, 0.0124], ["C", 0.1667, 0.1666, 0.0141], ["C", 0.3366, 0.5002, 0.0137], ["C", 0.4982, 0.8336, 0.011], ["C", 0.5012, 0.3355, 0.0141], ["C", 0.6706, 0.6715, 0.0153], ["C", 0.8354, 0.0023, 0.0141], ["C", 0.6658, 0.1657, 0.0103], ["C", 0.832, 0.4999, 0.0131], ["C", 0.0034, 0.834, 0.013], ["C", 0.9997, 0.3354, 0.0143], ["Si", 0.1675, 0.6666, 0.0532], ["Si", 0.3336, 0.0002, 0.0533], ["Si", 0.1668, 0.1662, 0.0543], ["Si", 0.3339, 0.5002, 0.0542], ["Si", 0.4989, 0.8334, 0.053], ["Si", 0.5002, 0.3336, 0.0542], ["Si", 0.6675, 0.6675, 0.0548], ["Si", 0.8337, 0.0004, 0.0543], ["Si", 0.666, 0.166, 0.0528], ["Si", 0.8326, 0.4996, 0.0538], ["Si", 0.0009, 0.8336, 0.0538], ["Si", 0.9993, 0.3336, 0.0543], ["C", 0.1667, 0.5, 0.0674], ["C", 0.3333, 0.8333, 0.0674], ["C", 0.1667, 1.0, 0.0674], ["C", 0.3333, 0.3333, 0.0674], ["C", 0.5, 0.6667, 0.0674], ["C", 0.5, 0.1667, 0.0674], ["C", 0.6667, 0.5, 0.0674], ["C", 0.8333, 0.8333, 0.0674], ["C", 0.6667, 1.0, 0.0674], ["C", 0.8333, 0.3333, 0.0674], ["C", 0.0, 0.6667, 0.0674], ["C", 0.0, 0.1667, 0.0674], ["Si", 0.1667, 0.5, 0.1081], ["Si", 0.3333, 0.8333, 0.1081], ["Si", 0.1667, 1.0, 0.1081], ["Si", 0.3333, 0.3333, 0.1081], ["Si", 0.5, 0.6667, 0.1081], ["Si", 0.5, 0.1667, 0.1081], ["Si", 0.6667, 0.5, 0.1081], ["Si", 0.8333, 0.8333, 0.1081], ["Si", 0.6667, 1.0, 0.1081], ["Si", 0.8333, 0.3333, 0.1081], ["Si", 0.0, 0.6667, 0.1081], ["Si", 0.0, 0.1667, 0.1081], ["C", 0.1667, 0.6667, 0.1216], ["C", 0.3333, 0.0, 0.1216], ["C", 0.1667, 0.1667, 0.1216], ["C", 0.3333, 0.5, 0.1216], ["C", 0.5, 0.8333, 0.1216], ["C", 0.5, 0.3333, 0.1216], ["C", 0.6667, 0.6667, 0.1216], ["C", 0.8333, 0.0, 0.1216], ["C", 0.6667, 0.1667, 0.1216], ["C", 0.8333, 0.5, 0.1216], ["C", 0.0, 0.8333, 0.1216], ["C", 0.0, 0.3333, 0.1216], ["Si", 0.1667, 0.6667, 0.1621], ["Si", 0.3333, 0.0, 0.1621], ["Si", 0.1667, 0.1667, 0.1621], ["Si", 0.3333, 0.5, 0.1621], ["Si", 0.5, 0.8333, 0.1621], ["Si", 0.5, 0.3333, 0.1621], ["Si", 0.6667, 0.6667, 0.1621], ["Si", 0.8333, 0.0, 0.1621], ["Si", 0.6667, 0.1667, 0.1621], ["Si", 0.8333, 0.5, 0.1621], ["Si", 0.0, 0.8333, 0.1621], ["Si", 0.0, 0.3333, 0.1621], ["C", 1.0, 0.5, 0.1755], ["C", 0.1667, 0.8333, 0.1755], ["C", 0.0, 0.0, 0.1755], ["C", 0.1667, 0.3333, 0.1755], ["C", 0.3333, 0.6667, 0.1755], ["C", 0.3333, 0.1667, 0.1755], ["C", 0.5, 0.5, 0.1755], ["C", 0.6667, 0.8333, 0.1755], ["C", 0.5, 1.0, 0.1755], ["C", 0.6667, 0.3333, 0.1755], ["C", 0.8333, 0.6667, 0.1755], ["C", 0.8333, 0.1667, 0.1755], ["Si", 1.0, 0.5, 0.2161], ["Si", 0.1667, 0.8333, 0.2161], ["Si", 0.0, 0.0, 0.2161], ["Si", 0.1667, 0.3333, 0.2161], ["Si", 0.3333, 0.6667, 0.2161], ["Si", 0.3333, 0.1667, 0.2161], ["Si", 0.5, 0.5, 0.2161], ["Si", 0.6667, 0.8333, 0.2161], ["Si", 0.5, 1.0, 0.2161], ["Si", 0.6667, 0.3333, 0.2161], ["Si", 0.8333, 0.6667, 0.2161], ["Si", 0.8333, 0.1667, 0.2161], ["C", 0.1667, 0.6667, 0.2296], ["C", 0.3333, 0.0, 0.2296], ["C", 0.1667, 0.1667, 0.2296], ["C", 0.3333, 0.5, 0.2296], ["C", 0.5, 0.8333, 0.2296], ["C", 0.5, 0.3333, 0.2296], ["C", 0.6667, 0.6667, 0.2296], ["C", 0.8333, 0.0, 0.2296], ["C", 0.6667, 0.1667, 0.2296], ["C", 0.8333, 0.5, 0.2296], ["C", 0.0, 0.8333, 0.2296], ["C", 0.0, 0.3333, 0.2296], ["H", 0.1667, 0.6667, 0.2526], ["H", 0.3333, 0.0, 0.2526], ["H", 0.1667, 0.1667, 0.2526], ["H", 0.3333, 0.5, 0.2526], ["H", 0.5, 0.8333, 0.2526], ["H", 0.5, 0.3333, 0.2526], ["H", 0.6667, 0.6667, 0.2526], ["H", 0.8333, 0.0, 0.2526], ["H", 0.6667, 0.1667, 0.2526], ["H", 0.8333, 0.5, 0.2526], ["H", 0.0, 0.8333, 0.2526], ["H", 0.0, 0.3333, 0.2526], ["O", 0.8412, 0.0401, 0.733], ["O", 0.8136, 0.1615, 0.6226], ["Ta", 0.8252, 0.9778, 0.772], ["O", 0.5411, 0.5271, 0.9671], ["O", 0.699, 0.5062, 0.723], ["Ta", 0.7499, 0.5665, 0.88], ["O", 0.1559, 0.3282, 0.9674], ["Ta", 0.9331, 0.9907, 0.7042], ["O", 0.7641, 0.721, 0.8585], ["O", 0.5424, 0.7018, 0.9183], ["O", 0.3982, 0.0, 0.8924], ["O", 0.2437, 0.4702, 0.6716], ["O", 0.4922, 0.5354, 0.7559], ["O", 0.6831, 0.3229, 0.6239], ["Ge", 0.0202, 0.3156, 0.7394], ["O", 0.4722, 0.2375, 0.9091], ["O", 0.6557, 0.8458, 0.6245], ["O", 0.4863, 0.5142, 0.626], ["O", 0.28, 0.9534, 0.6759], ["O", 0.3261, 0.2119, 0.8568], ["Ta", 0.1296, 0.8217, 0.6998], ["O", 0.1317, 0.4762, 0.9128], ["Ta", 0.6968, 0.7012, 0.941], ["O", 0.7296, 0.7978, 0.8044], ["O", 0.8603, 0.1695, 0.9644], ["O", 0.7869, 0.7971, 0.705], ["Ge", 0.0179, 0.174, 0.9509], ["O", 0.155, 0.7381, 0.776], ["Ta", 0.0028, 0.2757, 0.8168], ["Ta", 0.8894, 0.8692, 0.832], ["O", 0.838, 0.0279, 0.9073], ["Ta", 0.3775, 0.4117, 0.8484], ["O", 0.0965, 0.1752, 0.9183], ["O", 0.9605, 0.2453, 0.8591], ["O", 0.9406, 0.3302, 0.6653], ["Ta", 0.0831, 0.2782, 0.664], ["O", 0.0706, 0.2448, 0.7107], ["O", 0.0938, 0.9626, 0.7159], ["O", 0.1536, 0.9437, 0.9149], ["O", 0.9171, 0.066, 0.6701], ["O", 0.3443, 0.1898, 0.9652], ["Ta", 0.5286, 0.679, 0.7872], ["Ta", 0.7796, 0.3974, 0.816], ["O", 0.5896, 0.314, 0.82], ["O", 0.5661, 0.428, 0.8669], ["O", 0.2489, 0.7614, 0.7197], ["Ta", 0.8018, 0.1444, 0.8823], ["O", 0.4559, 0.0346, 0.8357], ["Ta", 0.8461, 0.4793, 0.7064], ["Ge", 0.5856, 0.9398, 0.6456], ["O", 0.4681, 0.9898, 0.9603], ["O", 0.7323, 0.3673, 0.6775], ["Ta", 0.3141, 0.9164, 0.9308], ["O", 0.1554, 0.8267, 0.6227], ["Ta", 0.4885, 0.3421, 0.9407], ["O", 0.4836, 0.9808, 0.6216], ["O", 0.2988, 0.7509, 0.9182], ["O", 0.0093, 0.9793, 0.8644], ["O", 0.5107, 0.5783, 0.6907], ["Ta", 0.9733, 0.7233, 0.7731], ["Ta", 0.6172, 0.6272, 0.724], ["Ta", 0.4702, 0.1632, 0.8684], ["O", 0.8455, 0.7884, 0.9123], ["Ta", 0.1899, 0.0249, 0.6475], ["O", 0.4865, 0.7919, 0.6685], ["O", 0.0025, 0.4421, 0.8092], ["O", 0.8327, 0.5049, 0.8501], ["O", 0.3327, 0.6522, 0.623], ["O", 0.3344, 0.6293, 0.9627], ["O", 0.1389, 0.3092, 0.6243], ["O", 0.6722, 0.7857, 0.7542], ["O", 0.6522, 0.5191, 0.9189], ["O", 0.4043, 0.7261, 0.7662], ["Ge", 0.7609, 0.2561, 0.6495], ["O", 0.0018, 0.011, 0.9652], ["O", 0.4793, 0.5337, 0.8161], ["O", 0.6446, 0.3393, 0.9637], ["O", 0.1799, 0.8378, 0.9636], ["O", 0.9723, 0.6772, 0.732], ["O", 0.6979, 0.9825, 0.8553], ["O", 0.6694, 0.9997, 0.7839], ["O", 0.1966, 0.3397, 0.8261], ["O", 0.6702, 0.2168, 0.8728], ["O", 0.3344, 0.1486, 0.6218], ["O", 0.016, 0.8353, 0.6653], ["O", 0.3598, 0.413, 0.9284], ["O", 0.9303, 0.0497, 0.812], ["Ta", 0.419, 0.601, 0.6542], ["Ta", 0.5921, 0.9876, 0.8231], ["O", 0.0007, 0.5323, 0.6238], ["O", 0.9486, 0.8859, 0.7662], ["O", 0.7732, 0.2081, 0.8178], ["O", 0.9926, 0.7967, 0.8151], ["O", 0.6546, 0.0899, 0.668], ["Ta", 0.0063, 0.9792, 0.9042], ["Ge", 0.9911, 0.6794, 0.641], ["Ge", 0.2379, 0.6726, 0.7519], ["O", 0.0349, 0.0018, 0.6222], ["O", 0.9137, 0.5759, 0.9026], ["O", 0.1891, 0.1654, 0.6702], ["O", 0.9858, 0.4954, 0.9651], ["O", 0.884, 0.3588, 0.7295], ["O", 0.4843, 0.7903, 0.8175], ["Ta", 0.9649, 0.4657, 0.9253], ["O", 0.839, 0.2794, 0.9153], ["O", 0.1617, 0.486, 0.7491], ["O", 0.829, 0.6779, 0.9661], ["Ta", 0.342, 0.5761, 0.9228], ["O", 0.8378, 0.6643, 0.6235], ["O", 0.0021, 0.6172, 0.6795], ["O", 0.6837, 0.8331, 0.9664], ["O", 0.9765, 0.2148, 0.7725], ["O", 0.8232, 0.5414, 0.7849], ["O", 0.3514, 0.5119, 0.8768]]}, "definitions": "The barrier for holes is the channel's valence edge less the insulator's, and that for electrons is the insulator's conduction edge less the channel's. By our own rule, the glass's valence edge passes over one filled level for every 20 anions, which in oxides usually puts it 0.2 to 0.7 eV under the highest, and with nitrogen can put it further. Its conduction edge passes over up to as many empty levels that are spread over fewer than ten atoms.", "run_times": ["r²SCAN and HSE06 on the channel's crystal (8 atoms): 8 s on 16 vCPUs (Intel Xeon).", "melt, quench and vibrations of the glass with PET-MAD, 6 runs (102 atoms): 1,553 to 2,145 s each on 4 vCPUs (AMD EPYC).", "r²SCAN relaxation of the glass in the DFT code, 6 runs (102 atoms): 282 to 823 s each on 16 vCPUs (Intel Xeon).", "levels of the glass in the DFT code, once with HSE06 and twice with dielectric-dependent PBE0, 6 runs (102 atoms): 458 to 1,643 s each on 16 vCPUs (Intel Xeon).", "melt and quench of the insulator on the channel with PET-MAD, 10 runs (282 atoms): 891 to 1,731 s each on 16 vCPUs (AMD EPYC, Intel Xeon).", "r²SCAN relaxation of the stack in the DFT code, 10 runs (378 atoms): 292 to 641 s each on 16 vCPUs (Intel Xeon)."]}